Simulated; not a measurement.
{"fragment": "Ir(CH2CHCH2)2(CH2CCH2)", "formula": "IrC9H14", "covered_by": "CH3C*, 8 in the cell, or 5.0 a nm²", "face": "Ir(111)", "about": "Part of a network of reactions for the thermal atomic layer deposition of Ir on itself. The slab was cut from the crystal at rev-vdW-DF2's lattice (a = 3.859 Å), and is 11.1 Å thick, with its lowest 67% of atoms held. In rev-vdW-DF2's tests of this slab with Cl, CO and an adatom, a finer k-mesh than the energies' moved an energy of adsorption by up to 0.02 eV (1.0%), a wider cell (where the site was the same) by 0.05 eV (2.3%), and more held layers by 0.06 eV (2.9%), where the percentages are of those energies' mean size.", "method": "Plane-wave PAW DFT in our DFT code. rev-vdW-DF2 made the structures and vibrations, from starts that learned potentials proposed, and r²SCAN+rVV10, optB88-vdW and RPBE are single points on those structures. optB88-vdW is close kin to rev-vdW-DF2, so their agreement shows little. RPBE has no dispersion, so it binds large fragments too weakly, to the slab and to each other. A star marks what is adsorbed. Energies are electronic, with no zero-point energy unless they say so. PET-MAD ran with D3 dispersion. The slab is Ir150, with its lowest 100 atoms held, in a cell of 1.61 nm² by 30 Å, with a dipole correction. Its k-mesh is 2×2 shifted for structures and 3×3 shifted for energies, which are extrapolated from a Gaussian smearing of 0.2 eV. Each energy had a search for lower electronic states. rev-vdW-DF2's also tested for a magnet, and the other methods have spin only where it found one. In a bond or a structure the slab's atoms are marked (s) and the layer's (l), and z is from the slab's highest atom under the layer alone. Atoms count as bonded within 1.22 times the sum of their covalent radii plus 0.1 Å, and hollows of different stacking aren't told apart. Wavenumbers are with the slab held still, so by the reduced mass the stretch of a bond to one of its atoms is too low, by up to about half where that atom is much the lighter. The layer is held still too, so the stretch of a heavy atom's bond to one of its light atoms can be several times too low. The layer's copies are spectators, and whatever the equation names is added to them. Every structure has that same count, which stay whole on the slab but are arranged anew, and its energy is taken against the layer alone, as its own search arranged it, which needn't be the lowest way. What is added can squeeze the spectators into the rest of a small cell, which can cost more than on a wide face at this coverage. Only a metal atom that is added, bare or in a complex, may bond to spectators, and not if one of its ligands is their like. Any other bond to one counts as another species, and so as another step. Whether such a layer would form, or last at a process's temperature, isn't tested here.", "the_layer_alone_in_rev-vdW-DF2": {"copies_by_their_bonds": {"C to 3 Ir": 8}}, "known_errors": ["Against 9 binding energies of H, O and small molecules on Ru, Rh and Ir, derived from measurements, the mean absolute error was 0.33 eV (29% of the mean size) in rev-vdW-DF2, 0.49 (43%) in r²SCAN+rVV10, 0.33 (29%) in optB88-vdW and 0.29 (25%) in RPBE. In rev-vdW-DF2, all of them were too strong. RPBE's error is mostly that of NH₃ and two alkanes, which it binds too weakly or not at all. In rev-vdW-DF2, 7 differences between them of over 0.2 eV (0.61 on average) were 25% off, and 100% had the right sign. So rev-vdW-DF2 missed our pass mark (0.2 eV and 25%, with differences under 50% off and 85% right in sign). Trends between faces are barely tested. No measured case had a halogen, a precursor or a large ligand, or was on Mo or a compound.", "In all 26 whole reactions that were checked against tabulated enthalpies (of metal halides, carbonyls and RuO₄), all four methods put the way from the gaseous precursor to the film too far uphill, by a mean 1.6 to 1.9 eV a molecule (47% to 57% of the mean size). Their spread doesn't show this error, and how it's shared among the steps is unknown.", "That check is of clean faces. Among spectators only two values were checked, water's binding among O on Ru and CO's barrier to burning among O on Rh (with 0.44 of a layer, against the measured 0.5), and the mean absolute error was 0.18 eV (20% of the mean size) in rev-vdW-DF2, 0.33 (37%) in r²SCAN+rVV10, 0.18 (21%) in optB88-vdW and 0.27 (30%) in RPBE. These are too few for a pass.", "A lower arrangement may exist. A fragment that is no step's reactant has seldom had such a start.", "Of 161 random states and tops on covered faces, a search twice as long from another seed found one lower by over 0.1 eV for 29 (18%), by 1.12 eV at most, and only a higher one for 25. It found one for 1 of the 2 that had none.", "In 14 random cases with no spin in the narrower cells, VASP's r²SCAN+rVV10 gave the saddles' heights over their two ends within 0.008 eV of this program's on average (1.0% of their mean size), and 0.04 eV at worst."], "search": "The learned potential PET-MAD relaxed 73 starts, and then 32 changes to the lowest. Some were set aside, as it broke up (3 starts). Another learned potential relaxed the lowest again. DFT relaxed 4 of the proposed structures.", "reaction": "Ir(solid) + 9 CH4(g) → Ir(CH2CHCH2)2(CH2CCH2)* + 11 H2(g)", "its_energy_eV": {"covered": {"rev-vdW-DF2": 8.62, "r²SCAN+rVV10": 9.06, "optB88-vdW": 8.6, "RPBE": 13.42, "range": "4.82 eV, 49% of their mean size (0.46 eV without RPBE)", "signs": "agree"}, "clean": {"rev-vdW-DF2": 6.98, "r²SCAN+rVV10": 7.49, "optB88-vdW": 6.99, "RPBE": 10.57}}, "rise_from_the_clean_face_eV": {"rev-vdW-DF2": 1.64, "r²SCAN+rVV10": 1.58, "optB88-vdW": 1.6, "RPBE": 2.85, "range": "1.27 eV, 66% of their mean size (0.06 eV without RPBE)", "signs": "agree"}, "in_rev-vdW-DF2": {"bonded": "Ir to 3 Ir; C to 1 Ir (×4); C to 2 Ir", "bonded_on_the_clean_face": "Ir to 3 Ir; C to 1 Ir (×5)", "bonds_to_the_slab_Å": {"Ir1–Ir(s)": [2.59, 2.66, 2.71], "C2–Ir(s)": [2.15], "C10–Ir(s)": [2.15], "C18–Ir(s)": [2.12], "C21–Ir(s)": [2.29, 2.47], "C22–Ir(s)": [2.17]}, "own_bonds_Å": {"Ir1–C5": 2.17, "C2–C5": 1.5, "Ir1–C7": 2.13, "C5–C7": 1.43, "Ir1–C13": 2.17, "C10–C13": 1.48, "Ir1–C15": 2.14, "C13–C15": 1.43, "Ir1–C21": 2.16, "C18–C21": 1.46, "C21–C22": 1.47}, "bader_charge_e": -0.42, "bader_charges_e": {"Ir1": 0.43, "C2": -0.1, "C5": -0.08, "C7": -0.12, "C10": -0.1, "C13": -0.06, "C15": -0.11, "C18": -0.1, "C21": -0.22, "C22": -0.1}, "work_function_eV": {"the_layer_alone": 4.08, "with_it": 3.87}, "wavenumbers_cm-1": "77 92 138 147 175 175 183 222 234 246 272 295 347 365 385 401 424 444 477 483 486 547 553 558 666 675 723 752 781 812 861 878 883 931 932 940 945 954 982 1000 1017 1036 1046 1061 1130 1143 1172 1181 1197 1211 1341 1352 1382 1395 1408 1431 1438 1447 2907 2912 2944 2953 2958 2992 2997 3008 3012 3027 3073 3079 3101 3108", "to_the_nearest_spectators_Å": ["H20–H(l) 1.77", "H23–H(l) 1.90", "H12–H(l) 1.94"], "structure_Å": "Ir1 0.00 0.00 1.97; C2 -0.41 3.16 2.11; H3 0.17 4.01 2.50; H4 -1.47 3.43 2.20; C5 -0.18 1.93 2.95; H6 -0.94 1.83 3.74; C7 1.09 1.34 3.22; H8 1.97 1.70 2.69; H9 1.29 0.92 4.22; C10 -2.51 -1.76 2.11; H11 -1.99 -2.70 2.33; H12 -3.57 -1.88 2.40; C13 -1.88 -0.63 2.84; H14 -2.49 0.27 2.95; C15 -0.81 -0.83 3.77; H16 -0.71 -0.16 4.62; H17 -0.47 -1.86 3.96; C18 2.66 -1.34 1.99; H19 2.88 -0.33 2.32; H20 3.25 -2.11 2.50; C21 1.27 -1.74 1.79; C22 1.06 -3.19 1.97; H23 0.04 -3.44 2.24; H24 1.81 -3.69 2.61; Ir(s) 0.08 -1.48 -0.15; Ir(s) -1.34 0.85 -0.17; Ir(s) 1.42 0.89 -0.16; Ir(s) 0.00 3.20 0.00; Ir(s) -2.63 -1.57 -0.03; Ir(s) 2.82 -1.47 -0.12; Ir(s) 1.40 -3.82 -0.08; H(l) 4.91 -2.09 3.11; H(l) -0.37 -5.06 3.16; H(l) -4.48 -0.35 3.18"}, "run_times": ["a search for a fragment's layers with the learned potential PET-MAD (250 atoms): 7,870 s on 16 vCPUs (Intel Xeon).", "anneals by molecular dynamics, and relaxations with a learned potential, and not DFT (190 atoms): 175 s on one shared H100.", "relaxations with a learned potential, and not DFT, 2 runs (190 to 214 atoms): 2 s each on one shared H100.", "rev-vdW-DF2 relaxation of a slab in our DFT code, 8 runs (190 to 214 atoms): 207 to 1,159 s each on 16 vCPUs (AMD EPYC, Intel Xeon).", "a run of our DFT code that needed more memory, 2 runs (190 atoms): 279 to 395 s each on 16 vCPUs (AMD EPYC).", "rev-vdW-DF2 single point on a slab in our DFT code, with a search for lower electronic states, 3 runs (190 to 214 atoms): 1,525 to 4,677 s each on 32 vCPUs (Intel Xeon).", "a search for a fragment's poses with the learned potential PET-MAD (174 atoms): 1,756 s on 16 vCPUs (AMD EPYC).", "a search for a fragment's poses among spectators with the learned potential PET-MAD (214 atoms): 2,032 s on 16 vCPUs (Intel Xeon).", "r²SCAN+rVV10 single point on a slab in our DFT code, with a search for lower electronic states (190 atoms): 751 s on 16 vCPUs (AMD EPYC).", "optB88-vdW single point on a slab in our DFT code, with a search for lower electronic states (190 atoms): 262 s on 16 vCPUs (AMD EPYC).", "RPBE single point on a slab in our DFT code, with a search for lower electronic states (190 atoms): 330 s on 16 vCPUs (Intel Xeon).", "rev-vdW-DF2 single point on a slab in our DFT code, with a search for lower electronic states (190 atoms): 244 s on 16 vCPUs (Intel Xeon).", "rev-vdW-DF2 force constants of an adsorbate by finite differences in our DFT code, 4 runs (214 atoms): 1,993 to 5,465 s each on 16 vCPUs (AMD EPYC, Intel Xeon).", "r²SCAN+rVV10 single point on a slab in our DFT code, with a search for lower electronic states (214 atoms): 738 s on 32 vCPUs (Intel Xeon).", "optB88-vdW single point on a slab in our DFT code, with a search for lower electronic states (214 atoms): 177 s on 32 vCPUs (AMD EPYC).", "RPBE single point on a slab in our DFT code, with a search for lower electronic states (214 atoms): 123 s on 32 vCPUs (Intel Xeon)."]}